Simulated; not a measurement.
{"formula": "Nb3O7F", "space_group": "Pnma", "property": "orbital make-up of the electronic states", "method": {"name": "r²SCAN, with Löwdin's projections of the states", "program": "our DFT code", "known_error": "In our tests on 61 crystals, our DFT code and VASP agreed within 0.05 eV on a centre and 1 point on a share nine times in ten, but another choice of orbitals often changes a share by 10 to 60% of itself, and typically moves a centre by 0.1 eV, or by 0.3 for an early metal's d and 0.7 for a metal's p."}, "notes": ["Our DFT code projects the states on free atoms' orbitals, made orthogonal by Löwdin's method, and our own script averages over energy, so counts and shares are approximate.", "A shell's centre is the mean energy of the middle 80% of its filled states, over all its element's atoms, and its marks are the means around their 10% and 90% points. Its count includes its share of the bonds, so a formally empty shell has one too.", "What a shell has below the lowest energy that is counted, as in the 2s bands of N, O and F, is left out, so its count can be short.", "Energies are from the valence-band top, and states are counted down to −12 eV. A shell may have gaps between its marks, so its centre is a mean and needn't be a level. Weight in a distant band can pull a mark far out, and the centre too.", "The shares of the highest filled and the lowest empty state are means over any states that are degenerate with them. Those within 0.3 eV can differ, since a flatter band nearby can outweigh that state.", "The rest of the states lies in shells that aren't named, such as most elements' outer s, or in no orbital, as between the atoms. Most metals' empty p shells aren't projected on, so their neighbours' counts and shares take in part of that weight.", "The remaining notes are on the crystal's structure and ground state.", "The gap in r²SCAN is typically 20 to 30% too narrow, by our tests."], "caution": "The crystal's structure or ground state is in some doubt; see the notes after the results.", "structure": {"cell": {"a": 15.712, "b": 10.428, "c": 3.798}, "sites": [["Nb", "4c", 0.0415, 0.25, 0.0326], ["Nb", "8d", 0.1652, 0.5542, 0.0008], ["O", "4c", 0.0287, 0.25, 0.5109], ["O", "8d", 0.0616, 0.6236, 0.9957], ["O", "8d", 0.1231, 0.1134, 0.0054], ["O", "8d", 0.2026, 0.5482, 0.5018], ["F", "4c", 0.2883, 0.25, 0.5037]], "relaxed_in": "r²SCAN", "starting_structure": "a calculated one from the Alexandria database"}, "values": {"filled_shells": {"Nb 4d": {"electrons_per_atom": 2.5, "centre_eV": -3.52, "lower_mark_eV": -5.1, "upper_mark_eV": -1.6}, "O 2p": {"electrons_per_atom": 4.8, "centre_eV": -2.21, "lower_mark_eV": -4.5, "upper_mark_eV": -0.5}, "F 2p": {"electrons_per_atom": 5.6, "centre_eV": -3.25, "lower_mark_eV": -5.0, "upper_mark_eV": -1.8}}, "shares_within_0.3_eV_of_the_valence_band_top_percent": {"O 2p": 96, "Nb 4d": 3, "F 2p": 1, "the rest": 1}, "shares_within_0.3_eV_of_the_conduction_band_bottom_percent": {"Nb 4d": 93, "O 2p": 5, "F 2p": 1, "the rest": 1}, "shares_of_the_highest_filled_state_percent": {"O 2p": 98, "Nb 4d": 1, "the rest": 1}, "shares_of_the_lowest_empty_state_percent": {"Nb 4d": 97, "O 2p": 2, "the rest": 1}}, "ground_state": {"method": "r²SCAN", "program": "our DFT code", "energy_above_hull_meV_per_atom": 28, "magnetic_order": "none"}, "notes_on_the_results": {"notes": ["The remaining notes are on the crystal's structure and ground state.", "Another structure of this formula, one built by analogy with a form of Np₃O₇F, in space group Cm, lies 26 meV per atom below the crystal."]}, "run_times": {"this_property": ["Our DFT code, r²SCAN single point with density of states (44 atoms, 63 k-points, 360-point k-mesh for the density of states): 2.7 min on 16 vCPUs (Intel Xeon)."]}}